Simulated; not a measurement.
{"formula": "NaPd2S3", "space_group": "P-3m1", "property": "electric field gradients and quadrupole couplings", "method": {"name": "r²SCAN", "program": "dft", "known_error": "In our tests on 74 crystals, 83 quadrupole couplings of various elements lay typically 10% from the measured ones, and within 25% four times in five, though small ones can be far off."}, "notes": ["The gradients are for atoms at rest. Vzz is the tensor's principal value of largest size. A coupling is the size of eQVzz/h, for the isotope's tabulated quadrupole moment Q (Stone, IAEA, INDC(NDS)-0833, 2021). A site's number counts its element's sites in the structure's order."], "caution": "Some of these results are doubtful; see the notes after them.", "structure": {"cell": {"a": 7, "c": 5.774}, "sites": [["Na", "2d", "1/3", "2/3", 0.4124], ["Pd", "1a", 0, 0, 0], ["Pd", "3e", 0.5, 0, 0], ["S", "6i", 0.1703, 0.8297, 0.7896]], "relaxed_in": "r²SCAN", "starting_structure": "a calculated one, made by putting other elements into a structure from the Materials Project or the Crystallography Open Database and relaxing it with the learned potential PET-OMat"}, "values": {"sites": {"Na": {"Vzz_1e21_V_per_m2": -0.5, "asymmetry": 0.0, "Vzz_axis": "along c", "isotope": "23Na", "quadrupole_coupling_size_MHz": 1.27, "highest_NQR_line_MHz": 0.633}, "Pd1": {"Vzz_1e21_V_per_m2": null}, "Pd2": {"Vzz_1e21_V_per_m2": null}, "S": {"Vzz_1e21_V_per_m2": -4.71, "asymmetry": 0.65, "isotope": "33S", "quadrupole_coupling_size_MHz": 7.9, "highest_NQR_line_MHz": 4.22}}}, "ground_state": {"method": "r²SCAN", "program": "dft", "energy_above_hull_meV_per_atom": 25, "magnetic_order": "none"}, "notes_on_the_results": {"notes": ["In 10²¹ V/m², Vzz comes out as +3.14 (asymmetry 0.00) at Pd1 and +1.7 (asymmetry 0.65) at Pd2. That isn't given as a value, since it's what is left of large parts that cancel, on which our codes have disagreed.", "The remaining notes are on the crystal's structure and ground state.", "At its size, the gap in r²SCAN is typically 20 to 40% too narrow, by our tests, and can be under half the real one."]}, "run_times": {"this_property": ["r²SCAN single point with electric field gradients (12 atoms, 189 k-points): 10 s on 4 vCPUs (Intel Xeon)."]}}